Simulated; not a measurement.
{"formula": "NaHg2InS4", "space_group": "I-42m", "property": "orbital make-up of the electronic states", "method": {"name": "r²SCAN+rVV10, with Löwdin's projections of the states", "program": "our DFT code", "known_error": "In our tests on 61 crystals, our DFT code and VASP agreed within 0.05 eV on a centre and 1 point on a share nine times in ten, but another choice of orbitals often changes a share by 10 to 60% of itself, and typically moves a centre by 0.1 eV, or by 0.3 for an early metal's d and 0.7 for a metal's p."}, "notes": ["Our DFT code projects the states on free atoms' orbitals, made orthogonal by Löwdin's method, and our own script averages over energy, so counts and shares are approximate.", "A shell's centre is the mean energy of the middle 80% of its filled states, over all its element's atoms, and its marks are the means around their 10% and 90% points. Its count includes its share of the bonds, so a formally empty shell has one too.", "Energies are from the valence-band top, and states are counted down to −17 eV. A shell may have gaps between its marks, so its centre is a mean and needn't be a level. Weight in a distant band can pull a mark far out, and the centre too.", "The shares of the highest filled and the lowest empty state are means over any states that are degenerate with them. Those within 0.3 eV can differ, since a flatter band nearby can outweigh that state.", "These states are calculated without spin–orbit coupling, which would split Hg 5d and In 5p.", "The remaining notes are on the crystal's structure and ground state.", "Without spin–orbit coupling, a narrow gap in r²SCAN+rVV10 of a compound of Sb, Te, Hg or Tl can be too wide as well as too narrow."], "caution": "Some of these results are doubtful; see the notes after them.", "values": {"filled_shells": {"Hg 5d": {"electrons_per_atom": 10.0, "centre_eV": -6.11, "lower_mark_eV": -6.5, "upper_mark_eV": -4.5}, "In 5s": {"electrons_per_atom": 0.9, "centre_eV": -6.53, "lower_mark_eV": -12.7, "upper_mark_eV": -3.5}, "In 5p": {"electrons_per_atom": 1.6, "centre_eV": null, "lower_mark_eV": null, "upper_mark_eV": -1.7}, "S 3p": {"electrons_per_atom": 4.9, "centre_eV": -2.03, "lower_mark_eV": -5.4, "upper_mark_eV": -0.6}}, "shares_within_0.3_eV_of_the_valence_band_top_percent": {"S 3p": 88, "Hg 5d": 9, "the rest": 3}, "shares_within_0.3_eV_of_the_conduction_band_bottom_percent": {"S 3p": 24, "In 5s": 8, "Hg 5d": 1, "the rest": 67}, "shares_of_the_highest_filled_state_percent": {"S 3p": 89, "Hg 5d": 9, "the rest": 2}, "shares_of_the_lowest_empty_state_percent": {"S 3p": 16, "In 5s": 8, "Hg 5d": 1, "the rest": 76}}, "structure": {"cell": {"a": 6.113, "c": 11.075}, "sites": [["Na", "2a", 0, 0, 0], ["Hg", "4d", 0, 0.5, 0.25], ["In", "2b", 0, 0, 0.5], ["S", "8i", 0.2351, 0.2351, 0.3744]], "relaxed_in": "r²SCAN+rVV10", "starting_structure": "a calculated one from the Alexandria database"}, "ground_state": {"method": "r²SCAN+rVV10", "program": "our DFT code", "energy_above_hull_meV_per_atom": 71, "magnetic_order": "none"}, "notes_on_the_results": {"notes": ["Part of In 5p lies far down, among the s bands, which pull its lower mark down to −12.1 eV, and can pull its centre too, which comes out at −5.73 eV, so neither is given as a value.", "The rest of the states lies in shells that aren't named, such as most elements' outer s, or in no orbital, as between the atoms. At the conduction-band bottom it is so large that the named shells are a poor description. Most metals' empty p shells aren't projected on, so their neighbours' counts and shares take in part of that weight."]}, "run_times": {"this_property": ["Our DFT code, r²SCAN+rVV10 single point with density of states (8 atoms, 6×6×6 k-mesh, 11×11×11 k-mesh for the density of states): 18 s on 16 vCPUs (Intel Xeon)."]}}